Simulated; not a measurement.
{"material": "amorphous SiO₂/largely crystalline HfO₂ with an oxide layer of 75% Al and 25% Te", "family": "dipole layers between amorphous silica and largely crystalline hafnia", "design": {"dopant": "Al", "codopant": "Te", "share": 25}, "added_cations_1e14_per_cm2": {"Al": 5.44, "Te": 1.81}, "method": "Learned potentials made this structure. NEP89 quenched the two films, and PET-MAD relaxed them, and then, with every mass set to 25 u, melted the middle of the stack at 5000 K, held it at 3200 K for 4.5 ps, cooled it to 1400 K in 9 ps and then to 100 K, and relaxed it. r²SCAN at 500 eV (PAW, Γ point, dipole correction) then relaxed it for up to 12 steps, towards 0.12 eV/Å. Atoms tagged 0 stayed where the potentials put them, and those tagged 2 moved as one body. The undoped stacks' and crystalline oxides' values were calculated beforehand in the DFT code, with the same PAW files. A threshold shift is the vacuum step of a blank, which is the same stack with a layer of HfO₂, less this stack's.", "check_against_measurements": "This method missed its check: for six elements, differences between mean shifts were 0.32 V off, where 0.25 was allowed and predicting no change gives 0.44. That supports a large change's direction, and not its size. The other quantities are unchecked. Measured with Al alone, in other stacks: +40 mV for each 10¹⁴/cm² (Suarez-Segovia et al., IEEE Electron Device Letters), and +0.12 V for 0.56 nm of its oxide (Zheng et al., IEEE Transactions on Electron Devices, 2022). No measured shift was compared for Te.", "limits": "There is no silicon channel, gate metal or fixed charge, and the layer was put at the interface by hand. The potentials have no explicit long-range electrostatics. PET-MAD's energies favour large dipoles more than r²SCAN's do, so it probably exaggerates differences between layers. The slab's free faces can set its gap. The melt's height is fixed by an assumed volume for each oxide, which the added thickness mostly repeats.", "note": "This is one small glass. Its step scatters from glass to glass by 0.6 to 1.2 V, depending on the layer, so only the mean of many is a prediction. A state's shares are as the DFT code divides it among the atoms, and another division would give other shares.", "zero_of_the_shifts": "The blank only adds HfO₂ to HfO₂, which should shift nothing, yet its vacuum step lies 0.26 ± 0.05 V from that of the stack with no layer, for an unknown cause. So the zero of these shifts is unsure by about that much, and those from the blank were mostly more negative than the measured ones. This layer's mean shift is negative from the blank and positive from the stack with no layer, so the calculation doesn't show which way it moves a threshold.", "threshold_shift_of_all_cells_V": {"mean": -0.056, "standard_error": 0.079, "cells": 127, "mean_from_the_stack_with_no_layer": 0.21}, "r2SCAN": {"vacuum_step_hafnia_less_silica_eV": -2.452, "slab_gap_eV": 3.413, "highest_filled_state_shares": {"O": 0.95, "Si": 0.01, "Hf": 0.0, "Te": 0.0, "Al": 0.04}, "lowest_empty_state_shares": {"O": 0.44, "Si": 0.01, "Hf": 0.08, "Te": 0.47, "Al": 0.01}, "threshold_shift_V": 1.361, "largest_force_left_eV_per_angstrom": 0.095, "dopants": {"Al": {"effective_coordination_number": 4.07, "oxygen_bond_angstrom": 1.779, "share_of_its_oxygens_on_Si": 0.32, "share_of_its_oxygens_on_Hf": 0.53}, "Te": {"effective_coordination_number": 2.99, "oxygen_bond_angstrom": 1.889, "share_of_its_oxygens_on_Si": 0.33, "share_of_its_oxygens_on_Hf": 0.5}}, "Si_O_Si_bridges": 44, "oxygens_on_one_Si": 8, "O_O_bonds": 0}, "structure_from_the_learned_potentials": {"cell_angstrom": [10.5, 10.5, 29.0], "elements": "O O O Si O O Si Si O O O O O O Si O O Si Si O O O Si O O Si Si Si Si O O O Si Si O O O O O O O O O Si O Si O O O O O O Si Si Si O Si O Si O Si O O Si O Si Si O O O O O O O Hf Hf O O O Hf O O O Hf O Hf Hf O O O O Hf O Hf O O Hf O Hf O Hf O O Hf O Hf O O O O O O Hf O O O O Hf Hf Hf O O O O O Hf O Hf O O O Hf Hf Hf O O Hf O Hf O O O O O O Te Al O O O Al O O O Al O O O O Al Al Al Te O O", "tags": "010101000100110001111001111100000010100001110011001100111000000011110011212111122111122221111111211112222122122221112211222111121211211221221121111111111111111111111", "positions_angstrom": [[1.491, 1.993, 8.838], [2.402, 4.202, 10.386], [9.067, 2.102, 5.332], [7.552, 8.315, 12.683], [9.126, 8.83, 7.49], [3.152, 3.867, 13.085], [10.117, 4.784, 8.214], [3.852, 3.66, 6.501], [1.049, 8.034, 7.557], [5.544, 8.126, 9.916], [8.272, 7.332, 5.489], [5.706, 0.946, 8.059], [7.444, 1.984, 9.959], [0.219, 10.14, 9.069], [5.2, 6.271, 7.116], [8.322, 10.027, 5.294], [3.523, 3.583, 8.061], [0.697, 0.933, 9.914], [2.167, 4.472, 11.988], [0.634, 3.886, 12.207], [8.198, 2.688, 15.225], [2.605, 4.09, 5.589], [10.39, 8.672, 8.492], [1.871, 0.444, 10.941], [9.602, 6.0, 11.809], [8.358, 2.01, 11.327], [5.963, 9.483, 10.622], [9.883, 4.482, 11.368], [1.323, 4.971, 5.963], [8.034, 4.657, 5.686], [4.728, 7.453, 6.11], [4.507, 6.543, 8.563], [7.152, 0.854, 8.81], [3.943, 8.838, 6.406], [2.945, 7.862, 10.409], [4.949, 4.838, 6.411], [10.136, 4.579, 9.778], [9.481, 3.463, 7.51], [6.614, 1.457, 5.613], [8.233, 0.871, 7.591], [0.058, 4.29, 5.224], [7.185, 10.03, 9.716], [3.773, 0.538, 12.743], [4.075, 7.927, 9.244], [1.112, 4.947, 7.591], [1.286, 8.006, 5.944], [9.867, 1.423, 10.81], [3.733, 2.116, 10.345], [4.82, 10.1, 5.979], [6.773, 6.34, 7.377], [8.601, 3.582, 11.674], [10.258, 7.581, 9.675], [9.26, 3.594, 5.893], [5.319, 1.043, 6.469], [2.767, 2.989, 9.367], [1.974, 6.085, 12.12], [3.47, 0.75, 11.18], [9.29, 6.03, 7.574], [9.034, 8.709, 5.865], [0.013, 8.662, 5.216], [8.076, 6.075, 6.493], [2.578, 8.879, 5.555], [1.52, 6.485, 5.466], [8.101, 0.973, 5.968], [8.329, 8.172, 11.272], [3.031, 7.302, 11.962], [9.746, 7.454, 11.172], [2.682, 8.456, 13.096], [3.565, 8.89, 7.985], [4.25, 2.17, 6.073], [6.864, 0.328, 15.565], [0.269, 8.304, 12.141], [6.901, 5.443, 23.078], [8.049, 3.97, 20.006], [4.189, 5.68, 23.178], [4.6, 9.148, 19.447], [8.567, 0.082, 18.608], [2.285, 1.953, 18.007], [5.202, 2.464, 14.757], [4.306, 1.777, 23.217], [8.213, 0.328, 23.22], [7.88, 7.076, 16.045], [5.528, 3.81, 19.734], [9.531, 9.05, 19.438], [10.494, 3.998, 15.998], [6.971, 7.37, 22.391], [1.407, 3.636, 21.608], [5.268, 7.393, 23.611], [10.487, 3.56, 23.197], [0.658, 10.404, 19.791], [2.704, 6.918, 20.193], [1.75, 3.878, 17.852], [10.114, 1.528, 17.236], [1.37, 0.098, 17.75], [8.292, 1.409, 20.87], [8.172, 5.145, 17.75], [9.564, 9.15, 23.013], [2.494, 4.1, 19.789], [4.197, 5.417, 19.372], [8.261, 7.48, 18.896], [9.178, 2.141, 19.192], [8.03, 8.128, 23.784], [8.316, 6.253, 21.247], [9.179, 5.18, 22.771], [5.696, 2.026, 21.784], [3.607, 1.57, 16.127], [2.72, 2.186, 22.135], [4.9, 5.467, 21.363], [8.636, 9.03, 13.754], [2.335, 5.092, 22.614], [2.984, 0.069, 23.377], [8.488, 9.084, 21.302], [6.391, 3.948, 21.629], [5.208, 7.295, 19.203], [3.4, 9.714, 21.005], [4.866, 1.156, 17.553], [10.262, 6.84, 23.257], [4.179, 9.007, 22.847], [6.756, 6.987, 17.658], [6.72, 0.557, 17.737], [4.636, 3.727, 23.692], [5.497, 0.088, 23.337], [8.024, 3.367, 22.676], [7.623, 1.485, 12.708], [0.191, 7.324, 19.961], [9.349, 5.638, 19.469], [5.2, 8.347, 14.369], [9.391, 1.872, 22.554], [10.421, 6.966, 14.746], [0.212, 0.422, 23.164], [2.872, 9.142, 18.266], [9.424, 5.873, 16.168], [6.833, 0.187, 21.711], [1.685, 7.372, 18.495], [7.476, 2.42, 18.043], [2.882, 7.42, 23.073], [1.693, 0.29, 21.644], [0.14, 6.12, 17.703], [1.299, 6.897, 21.866], [5.804, 8.841, 21.444], [0.276, 2.022, 21.017], [0.054, 5.152, 21.188], [0.841, 8.866, 21.98], [7.119, 6.909, 13.252], [0.282, 8.838, 17.733], [0.024, 8.671, 13.967], [3.903, 9.56, 13.686], [2.759, 5.744, 17.829], [6.067, 0.008, 19.632], [1.842, 0.507, 15.905], [5.688, 9.47, 15.6], [5.679, 5.267, 17.824], [3.022, 3.522, 15.981], [4.197, 10.324, 15.248], [5.445, 6.682, 13.689], [10.42, 3.751, 18.844], [6.366, 9.356, 12.21], [5.044, 5.402, 14.733], [5.984, 8.972, 17.291], [6.851, 1.755, 14.36], [6.838, 4.028, 18.515], [4.14, 3.972, 14.549], [10.012, 2.245, 15.451], [4.498, 6.759, 12.242], [4.586, 10.303, 10.479]]}, "structure_after_r2SCAN": {"cell_angstrom": [10.5, 10.5, 29.0], "elements": "O O O Si O O Si Si O O O O O O Si O O Si Si O O O Si O O Si Si Si Si O O O Si Si O O O O O O O O O Si O Si O O O O O O Si Si Si O Si O Si O Si O O Si O Si Si O O O O O O O Hf Hf O O O Hf O O O Hf O Hf Hf O O O O Hf O Hf O O Hf O Hf O Hf O O Hf O Hf O O O O O O Hf O O O O Hf Hf Hf O O O O O Hf O Hf O O O Hf Hf Hf O O Hf O Hf O O O O O O Te Al O O O Al O O O Al O O O O Al Al Al Te O O", "tags": "010101000100110001111001111100000010100001110011001100111000000011110011212111122111122221111111211112222122122221112211222111121211211221221121111111111111111111111", "positions_angstrom": [[1.491, 1.993, 8.838], [2.359, 4.268, 10.315], [9.067, 2.102, 5.332], [7.692, 8.51, 12.589], [9.126, 8.83, 7.49], [3.27, 3.974, 12.916], [10.117, 4.784, 8.214], [3.852, 3.66, 6.501], [1.049, 8.034, 7.557], [5.529, 8.184, 9.899], [8.272, 7.332, 5.489], [5.706, 0.946, 8.059], [7.463, 2.057, 9.874], [0.21, 10.124, 9.106], [5.2, 6.271, 7.116], [8.322, 10.027, 5.294], [3.523, 3.583, 8.061], [0.694, 0.948, 9.891], [2.191, 4.563, 11.911], [0.668, 3.975, 12.213], [8.306, 2.957, 14.909], [2.605, 4.09, 5.589], [10.39, 8.672, 8.492], [1.854, 0.484, 10.946], [9.655, 6.079, 11.828], [8.384, 2.1, 11.221], [5.942, 9.54, 10.608], [9.909, 4.559, 11.364], [1.323, 4.971, 5.963], [8.034, 4.657, 5.686], [4.728, 7.453, 6.11], [4.507, 6.543, 8.563], [7.152, 0.854, 8.81], [3.943, 8.838, 6.406], [2.928, 7.933, 10.379], [4.949, 4.838, 6.411], [10.149, 4.605, 9.78], [9.481, 3.463, 7.51], [6.614, 1.457, 5.613], [8.233, 0.871, 7.591], [0.058, 4.29, 5.224], [7.19, 10.064, 9.733], [3.732, 0.642, 12.73], [4.072, 7.936, 9.224], [1.112, 4.947, 7.591], [1.286, 8.006, 5.944], [9.884, 1.494, 10.76], [3.705, 2.183, 10.349], [4.82, 10.1, 5.979], [6.773, 6.34, 7.377], [8.628, 3.655, 11.654], [10.271, 7.507, 9.598], [9.26, 3.594, 5.893], [5.319, 1.043, 6.469], [2.738, 3.021, 9.344], [2.013, 6.169, 12.092], [3.448, 0.816, 11.165], [9.29, 6.03, 7.574], [9.034, 8.709, 5.865], [0.013, 8.662, 5.216], [8.076, 6.075, 6.493], [2.578, 8.879, 5.555], [1.52, 6.485, 5.466], [8.101, 0.973, 5.968], [8.398, 8.253, 11.163], [3.028, 7.414, 11.932], [9.794, 7.497, 11.101], [2.651, 8.572, 13.088], [3.565, 8.89, 7.985], [4.25, 2.17, 6.073], [6.978, 0.596, 15.316], [0.372, 8.432, 11.912], [7.098, 5.862, 22.703], [8.229, 4.388, 19.65], [4.386, 6.1, 22.803], [4.796, 9.607, 19.026], [8.759, 0.502, 18.229], [2.44, 2.277, 17.709], [5.316, 2.682, 14.559], [4.502, 2.197, 22.842], [8.41, 0.748, 22.845], [8.043, 7.522, 15.758], [5.704, 4.206, 19.38], [9.692, 9.449, 19.064], [10.562, 4.392, 15.582], [7.167, 7.79, 22.017], [1.604, 4.056, 21.234], [5.464, 7.812, 23.236], [10.684, 3.98, 22.822], [0.791, 10.824, 19.428], [2.849, 7.268, 19.824], [1.945, 4.229, 17.512], [10.286, 1.947, 16.854], [1.479, 0.46, 17.396], [8.493, 1.828, 20.501], [8.326, 5.553, 17.415], [9.76, 9.57, 22.638], [2.698, 4.469, 19.418], [4.371, 5.824, 19.01], [8.432, 7.882, 18.569], [9.376, 2.551, 18.825], [8.226, 8.548, 23.41], [8.513, 6.672, 20.872], [9.376, 5.599, 22.397], [5.893, 2.446, 21.41], [3.754, 1.852, 15.903], [2.916, 2.606, 21.761], [5.096, 5.887, 20.988], [8.824, 9.288, 13.534], [2.532, 5.512, 22.24], [3.181, 0.489, 23.002], [8.685, 9.503, 20.928], [6.588, 4.368, 21.255], [5.328, 7.71, 18.871], [3.593, 10.147, 20.613], [4.971, 1.375, 17.364], [10.459, 7.259, 22.883], [4.375, 9.426, 22.472], [6.929, 7.376, 17.361], [6.91, 0.978, 17.43], [4.833, 4.147, 23.317], [5.694, 0.507, 22.963], [8.221, 3.787, 22.301], [7.632, 1.548, 12.555], [0.368, 7.749, 19.601], [9.534, 6.05, 19.107], [5.22, 8.517, 14.32], [9.587, 2.291, 22.179], [10.681, 7.397, 14.555], [0.408, 0.842, 22.79], [3.003, 9.522, 17.908], [9.566, 6.278, 15.818], [7.03, 0.607, 21.337], [1.851, 7.752, 18.121], [7.634, 2.833, 17.699], [3.079, 7.84, 22.698], [1.889, 0.71, 21.269], [0.276, 6.529, 17.349], [1.496, 7.317, 21.491], [6.001, 9.261, 21.069], [0.467, 2.456, 20.637], [0.249, 5.564, 20.808], [1.038, 9.286, 21.606], [7.24, 7.127, 13.201], [0.407, 9.221, 17.361], [0.244, 9.037, 13.672], [3.888, 9.688, 13.679], [2.915, 6.121, 17.464], [6.316, 0.424, 19.318], [1.968, 0.874, 15.554], [5.825, 9.742, 15.4], [5.843, 5.667, 17.484], [3.164, 3.83, 15.745], [4.295, 10.531, 15.163], [5.561, 6.906, 13.583], [10.602, 4.155, 18.464], [6.428, 9.466, 12.166], [5.23, 5.569, 14.555], [6.158, 9.345, 17.088], [6.954, 1.989, 14.14], [7.013, 4.438, 18.17], [4.286, 4.194, 14.329], [10.139, 2.631, 15.06], [4.527, 6.978, 12.203], [4.569, 10.361, 10.491]]}, "run_times": ["melt and quench of 2 cells with the learned potential PET-MAD, 64 runs (165 atoms): 1,908 to 4,987 s each on 4 vCPUs (AMD EPYC, Intel Xeon).", "r²SCAN relaxation, 128 runs (165 atoms): 108 to 736 s each on 16 vCPUs (AMD EPYC, Intel Xeon).", "HSE06 single point, 4 runs (165 atoms): 373 to 729 s each on 16 vCPUs (AMD EPYC, Intel Xeon)."]}